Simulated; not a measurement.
{"formula": "Ba3RhZn", "space_group": "Pmmn", "property": "orbital make-up of the electronic states", "method": {"name": "r²SCAN+rVV10, with Löwdin's projections of the states", "program": "our DFT code", "known_error": "In our tests on 61 crystals, our DFT code and VASP agreed within 0.05 eV on a centre and 1 point on a share nine times in ten, but another choice of orbitals often changes a share by 10 to 60% of itself, and typically moves a centre by 0.1 eV, or by 0.3 for an early metal's d and 0.7 for a metal's p."}, "notes": ["Our DFT code projects the states on free atoms' orbitals, made orthogonal by Löwdin's method, and our own script averages over energy, so counts and shares are approximate.", "A shell's centre is the mean energy of the middle 80% of its filled states, over all its element's atoms, and its marks are the means around their 10% and 90% points. Its count includes its share of the bonds, so a formally empty shell has one too.", "In our tests against measurement (in arXiv:1505.05245 and arXiv:2007.11150), r²SCAN put the d states of Zn and Cd 1.6 to 3.2 eV too high.", "Energies are from the Fermi level, and states are counted down to −12 eV, or −17 for Ba 5p and Zn 3d. A shell may have gaps between its marks, so its centre is a mean and needn't be a level. Weight in a distant band can pull a mark far out, and the centre too.", "Densities of states are of both spins, and are converged to about 5%, except beside narrow peaks and in dips. Those at the Fermi level are averaged over about 0.1 eV, so beside a steep edge they take in its tail.", "The rest of the states lies in shells that aren't named, such as most elements' outer s, or in no orbital, as between the atoms. Most metals' empty p shells aren't projected on, so their neighbours' counts and shares take in part of that weight.", "The empty d shell of Ba is projected on for the shares, and not for the counts.", "The d shell of Ba is wide enough to take in part of the neighbours' states, so its weight at the Fermi level can be too high.", "These states are calculated without spin–orbit coupling, which would split Ba 5p."], "values": {"filled_shells": {"Ba 5p": {"electrons_per_atom": 6.0, "centre_eV": -14.18, "lower_mark_eV": -14.6, "upper_mark_eV": -13.9}, "Rh 4d": {"electrons_per_atom": 9.0, "centre_eV": -1.88, "lower_mark_eV": -2.2, "upper_mark_eV": -1.5}, "Zn 3d": {"electrons_per_atom": 10.0, "centre_eV": -7.27, "lower_mark_eV": -7.3, "upper_mark_eV": -7.2}}, "states_at_the_fermi_level_per_eV_per_atom": 1.02, "mean_states_per_eV_per_atom_in_ranges_from_the_fermi_level": {"−1.5 to 0 eV": 0.57, "−0.3 to 0 eV": 0.69, "0 to 0.3 eV": 0.84, "0 to 1.5 eV": 1.09}, "shares_at_the_fermi_level_percent": {"Ba 5d": 69, "Rh 4d": 7, "the rest": 23}, "states_at_the_fermi_level_per_eV_per_atom_of_its_element": {"Ba 5d": 1.18, "Rh 4d": 0.37, "Zn 3d": 0.009}}, "structure": {"origin_choice": 2, "cell": {"a": 4.371, "b": 11.296, "c": 7.575}, "sites": [["Ba", "2a", 0.25, 0.25, 0.1714], ["Ba", "4e", 0.25, 0.0687, 0.7381], ["Rh", "2b", 0.25, 0.75, 0.1436], ["Zn", "2b", 0.25, 0.75, 0.4716]], "relaxed_in": "r²SCAN+rVV10", "starting_structure": "a calculated one from the Alexandria database"}, "ground_state": {"method": "r²SCAN+rVV10", "program": "our DFT code", "energy_above_hull_meV_per_atom": 78, "magnetic_order": "none"}, "notes_on_the_results": {"notes": ["Within 1.5 eV of the Fermi level the density of states, per eV and atom and averaged over about 0.1 eV, is highest (1.37) at +0.60 eV. Within 1.5 eV of the Fermi level it is lowest (0.41) at −0.30 eV."]}, "run_times": {"this_property": ["Our DFT code, r²SCAN+rVV10 single point with density of states, 2 runs (10 atoms, 160 k-points, 810-point k-mesh for the density of states): 40 to 46 s each on 16 vCPUs (AMD EPYC).", "Of these, the runs added for the analysis of the shells (methods run: r²SCAN+rVV10) used 11 vCPU-minutes.", "Of these, the runs added for the analysis of the Fermi level (methods run: r²SCAN+rVV10) used 12 vCPU-minutes.", "A calculation may also rest on runs that weren't added for it."]}}